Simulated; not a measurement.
{"material": "amorphous Zr₀.₈Mg₀.₂O₁.₈ on GaN", "family": "amorphous insulators on GaN and silicon carbide", "design": {"channel": "GaN", "host": "Zr", "guest": "Mg", "share": 0.2, "nitrogen": 0}, "what": "one periodic stack of amorphous Zr₀.₈Mg₀.₂O₁.₈ and GaN(0001), with two interfaces", "formula": "Ga120Mg8Zr32H18N120O81", "method": "Quenched from the melt with the learned potential PET-MAD, and partly relaxed in r²SCAN with the channel's inner planes held. The barriers use this stack's line-up, HSE06 edges for the channel, and dielectric-dependent PBE0 edges for the vibrating glass. The channel is two mirrored halves, whose backs are capped with hydrogen and face each other across a gap.", "check_against_measurements": {"summary": "Barriers for holes were compared with 18 photoemission values from three groups, mostly of simple oxides on GaN. A change of insulator within one group's values was 0.63 eV off, against 1.03 eV for predicting no change, but among the metal oxides alone it was hardly better than predicting no change. Barriers for electrons failed the same check (1.6 eV off, no better than no change), and oxynitrides, the interface's own dipole and the other properties are unchecked.", "properties": {"barrier for holes": {"bar": "missed, with an error in a change of 0.63 eV, where 0.5 was allowed and predicting no change gives 1.03", "least_change_taken_as_resolved": "0.65 eV"}}, "failed": {"barrier for electrons": "an error in a change of 1.63 eV, against a bar of 0.50 and 1.60 for predicting no change"}}, "known_limit": "Against 12 measured cases on GaN and SiC, ten of this method's conduction edges were within about 0.8 eV, as often high as low. MgO's was about 3 eV too low, and that of an oxide of Al and Ti 1.5 eV too high. So a change in the barrier for electrons between insulators was no better than predicting none.", "caveats": ["By our own rule, a cell is partly crystallised if its cations' strongest Bragg peak is over half a perfect crystal's. Glassy ones have 0.15 to 0.4 of it, and some lie between.", "The hybrid's gaps of these glasses can miss those of real films by about 2 eV either way. Silica's is 9.9 eV against a measured 8.9 (Afanas'ev and Stesmans, 2000), and MgO's barriers on GaN are 2.3 eV for holes and 0.1 for electrons, against a measured 1.2 and 2.8 (Supardan and colleagues, 2019)."], "against_photoemission": "This very pair wasn't compared. In the check's ZrO₂ on GaN, the insulator's conduction edge over the channel's valence edge is 0.32 eV below one group's measured value, and the barrier for holes is 0.75 eV above one group's measured value. This design may miss by another amount.", "quench_ps": 13.8, "partly_crystallised": false, "strongest_bragg_peak_of_the_cations": 0.39, "barriers_ev": {"electrons": 1.579, "holes": 1.143}, "r2scan_gap_at_one_k_point_ev": 2.386, "largest_force_left_ev_angstrom": 0.085, "structure_from_learned_potential": {"lattice_angstrom": [[9.567, 5.524, 0.0], [-9.567, 5.524, 0.0], [0.0, 0.0, 46.585]], "sites_fractional": [["Ga", 0.0, 0.4978, 0.6042], ["Ga", 0.1728, 0.8377, 0.6038], ["Ga", 0.0026, 0.0029, 0.6012], ["Ga", 0.1685, 0.3396, 0.6043], ["Ga", 0.343, 0.6705, 0.6033], ["Ga", 0.3332, 0.1677, 0.6024], ["Ga", 0.503, 0.5021, 0.6039], ["Ga", 0.6753, 0.8409, 0.6011], ["Ga", 0.5021, 0.0034, 0.6024], ["Ga", 0.6627, 0.3325, 0.6008], ["Ga", 0.835, 0.6683, 0.5948], ["Ga", 0.8334, 0.1663, 0.5989], ["N", 0.17, 0.6669, 0.591], ["N", 0.3347, 0.0018, 0.5879], ["N", 0.1683, 0.1721, 0.5892], ["N", 0.338, 0.5033, 0.5892], ["N", 0.506, 0.8385, 0.5885], ["N", 0.4984, 0.3365, 0.5884], ["N", 0.6683, 0.6689, 0.5878], ["N", 0.8387, 0.002, 0.5865], ["N", 0.6659, 0.1679, 0.5872], ["N", 0.8344, 0.5004, 0.5887], ["N", 0.0045, 0.8348, 0.5886], ["N", 0.0017, 0.3356, 0.5881], ["Ga", 0.1673, 0.6666, 0.5478], ["Ga", 0.3338, 0.0005, 0.5466], ["Ga", 0.1675, 0.1686, 0.5471], ["Ga", 0.3337, 0.5002, 0.5472], ["Ga", 0.5003, 0.8342, 0.5467], ["Ga", 0.4991, 0.3338, 0.5467], ["Ga", 0.6647, 0.6664, 0.5457], ["Ga", 0.834, 0.0, 0.5455], ["Ga", 0.6658, 0.1659, 0.5459], ["Ga", 0.8339, 0.4981, 0.5459], ["Ga", 0.0028, 0.8354, 0.5458], ["Ga", 0.0012, 0.334, 0.5466], ["N", 0.0, 0.5, 0.5328], ["N", 0.1667, 0.8333, 0.5328], ["N", 0.0, 0.0, 0.5328], ["N", 0.1667, 0.3333, 0.5328], ["N", 0.3333, 0.6667, 0.5328], ["N", 0.3333, 0.1667, 0.5328], ["N", 0.5, 0.5, 0.5328], ["N", 0.6667, 0.8333, 0.5328], ["N", 0.5, 0.0, 0.5328], ["N", 0.6667, 0.3333, 0.5328], ["N", 0.8333, 0.6667, 0.5328], ["N", 0.8333, 0.1667, 0.5328], ["Ga", 0.0, 0.5, 0.4908], ["Ga", 0.1667, 0.8333, 0.4908], ["Ga", 0.0, 0.0, 0.4908], ["Ga", 0.1667, 0.3333, 0.4908], ["Ga", 0.3333, 0.6667, 0.4908], ["Ga", 0.3333, 0.1667, 0.4908], ["Ga", 0.5, 0.5, 0.4908], ["Ga", 0.6667, 0.8333, 0.4908], ["Ga", 0.5, 0.0, 0.4908], ["Ga", 0.6667, 0.3333, 0.4908], ["Ga", 0.8333, 0.6667, 0.4908], ["Ga", 0.8333, 0.1667, 0.4908], ["N", 0.1667, 0.6667, 0.477], ["N", 0.3333, 1.0, 0.477], ["N", 0.1667, 0.1667, 0.477], ["N", 0.3333, 0.5, 0.477], ["N", 0.5, 0.8333, 0.477], ["N", 0.5, 0.3333, 0.477], ["N", 0.6667, 0.6667, 0.477], ["N", 0.8333, 1.0, 0.477], ["N", 0.6667, 0.1667, 0.477], ["N", 0.8333, 0.5, 0.477], ["N", 0.0, 0.8333, 0.477], ["N", 1.0, 0.3333, 0.477], ["Ga", 0.1667, 0.6667, 0.435], ["Ga", 0.3333, 1.0, 0.435], ["Ga", 0.1667, 0.1667, 0.435], ["Ga", 0.3333, 0.5, 0.435], ["Ga", 0.5, 0.8333, 0.435], ["Ga", 0.5, 0.3333, 0.435], ["Ga", 0.6667, 0.6667, 0.435], ["Ga", 0.8333, 1.0, 0.435], ["Ga", 0.6667, 0.1667, 0.435], ["Ga", 0.8333, 0.5, 0.435], ["Ga", 0.0, 0.8333, 0.435], ["Ga", 1.0, 0.3333, 0.435], ["N", 0.0, 0.5, 0.4213], ["N", 0.1667, 0.8333, 0.4213], ["N", 0.0, 0.0, 0.4213], ["N", 0.1667, 0.3333, 0.4213], ["N", 0.3333, 0.6667, 0.4213], ["N", 0.3333, 0.1667, 0.4213], ["N", 0.5, 0.5, 0.4213], ["N", 0.6667, 0.8333, 0.4213], ["N", 0.5, 0.0, 0.4213], ["N", 0.6667, 0.3333, 0.4213], ["N", 0.8333, 0.6667, 0.4213], ["N", 0.8333, 0.1667, 0.4213], ["Ga", 0.0, 0.5, 0.3793], ["Ga", 0.1667, 0.8333, 0.3793], ["Ga", 0.0, 0.0, 0.3793], ["Ga", 0.1667, 0.3333, 0.3793], ["Ga", 0.3333, 0.6667, 0.3793], ["Ga", 0.3333, 0.1667, 0.3793], ["Ga", 0.5, 0.5, 0.3793], ["Ga", 0.6667, 0.8333, 0.3793], ["Ga", 0.5, 0.0, 0.3793], ["Ga", 0.6667, 0.3333, 0.3793], ["Ga", 0.8333, 0.6667, 0.3793], ["Ga", 0.8333, 0.1667, 0.3793], ["N", 0.1667, 0.6667, 0.3655], ["N", 0.3333, 1.0, 0.3655], ["N", 0.1667, 0.1667, 0.3655], ["N", 0.3333, 0.5, 0.3655], ["N", 0.5, 0.8333, 0.3655], ["N", 0.5, 0.3333, 0.3655], ["N", 0.6667, 0.6667, 0.3655], ["N", 0.8333, 1.0, 0.3655], ["N", 0.6667, 0.1667, 0.3655], ["N", 0.8333, 0.5, 0.3655], ["N", 0.0, 0.8333, 0.3655], ["N", 1.0, 0.3333, 0.3655], ["H", 0.3333, 1.0, 0.3436], ["H", 0.1667, 0.1667, 0.3436], ["H", 0.3333, 0.5, 0.3436], ["H", 0.5, 0.8333, 0.3436], ["H", 0.6667, 0.6667, 0.3436], ["H", 0.6667, 0.1667, 0.3436], ["H", 0.8333, 0.5, 0.3436], ["H", 0.0, 0.8333, 0.3436], ["H", 1.0, 0.3333, 0.3436], ["Ga", 0.0061, 0.503, 0.0002], ["Ga", 0.1689, 0.8345, 0.0004], ["Ga", 0.0033, 0.0059, 0.9996], ["Ga", 0.1725, 0.3361, 0.0013], ["Ga", 0.3362, 0.6701, 0.999], ["Ga", 0.3351, 0.1667, 0.0019], ["Ga", 0.5042, 0.5053, 0.0001], ["Ga", 0.6671, 0.8344, 0.9995], ["Ga", 0.5028, 0.0052, 0.0024], ["Ga", 0.671, 0.3364, 0.9998], ["Ga", 0.8359, 0.6693, 0.9984], ["Ga", 0.8346, 0.169, 0.0021], ["N", 0.1703, 0.668, 0.0141], ["N", 0.3335, 0.0002, 0.0148], ["N", 0.1694, 0.1681, 0.0147], ["N", 0.3373, 0.5054, 0.014], ["N", 0.5019, 0.836, 0.0135], ["N", 0.5039, 0.3366, 0.0132], ["N", 0.6711, 0.671, 0.014], ["N", 0.8338, 0.0005, 0.0136], ["N", 0.6692, 0.1714, 0.0149], ["N", 0.8375, 0.503, 0.0129], ["N", 0.0016, 0.8371, 0.0126], ["N", 0.0044, 0.3355, 0.0139], ["Ga", 0.1676, 0.6667, 0.0557], ["Ga", 0.3328, 0.9996, 0.0563], ["Ga", 0.1666, 0.1665, 0.0561], ["Ga", 0.3342, 0.5013, 0.0557], ["Ga", 0.5002, 0.8329, 0.0556], ["Ga", 0.5009, 0.3343, 0.0555], ["Ga", 0.6676, 0.6675, 0.0555], ["Ga", 0.8333, 0.9994, 0.0556], ["Ga", 0.667, 0.1676, 0.0564], ["Ga", 0.834, 0.5007, 0.0552], ["Ga", 0.9999, 0.8337, 0.055], ["Ga", 0.001, 0.3341, 0.0559], ["N", 0.0, 0.5, 0.0695], ["N", 0.1667, 0.8333, 0.0695], ["N", 0.0, 0.0, 0.0695], ["N", 0.1667, 0.3333, 0.0695], ["N", 0.3333, 0.6667, 0.0695], ["N", 0.3333, 0.1667, 0.0695], ["N", 0.5, 0.5, 0.0695], ["N", 0.6667, 0.8333, 0.0695], ["N", 0.5, 0.0, 0.0695], ["N", 0.6667, 0.3333, 0.0695], ["N", 0.8333, 0.6667, 0.0695], ["N", 0.8333, 0.1667, 0.0695], ["Ga", 0.0, 0.5, 0.1115], ["Ga", 0.1667, 0.8333, 0.1115], ["Ga", 0.0, 0.0, 0.1115], ["Ga", 0.1667, 0.3333, 0.1115], ["Ga", 0.3333, 0.6667, 0.1115], ["Ga", 0.3333, 0.1667, 0.1115], ["Ga", 0.5, 0.5, 0.1115], ["Ga", 0.6667, 0.8333, 0.1115], ["Ga", 0.5, 0.0, 0.1115], ["Ga", 0.6667, 0.3333, 0.1115], ["Ga", 0.8333, 0.6667, 0.1115], ["Ga", 0.8333, 0.1667, 0.1115], ["N", 0.1667, 0.6667, 0.1252], ["N", 0.3333, 1.0, 0.1252], ["N", 0.1667, 0.1667, 0.1252], ["N", 0.3333, 0.5, 0.1252], ["N", 0.5, 0.8333, 0.1252], ["N", 0.5, 0.3333, 0.1252], ["N", 0.6667, 0.6667, 0.1252], ["N", 0.8333, 1.0, 0.1252], ["N", 0.6667, 0.1667, 0.1252], ["N", 0.8333, 0.5, 0.1252], ["N", 0.0, 0.8333, 0.1252], ["N", 1.0, 0.3333, 0.1252], ["Ga", 0.1667, 0.6667, 0.1673], ["Ga", 0.3333, 1.0, 0.1673], ["Ga", 0.1667, 0.1667, 0.1673], ["Ga", 0.3333, 0.5, 0.1673], ["Ga", 0.5, 0.8333, 0.1673], ["Ga", 0.5, 0.3333, 0.1673], ["Ga", 0.6667, 0.6667, 0.1673], ["Ga", 0.8333, 1.0, 0.1673], ["Ga", 0.6667, 0.1667, 0.1673], ["Ga", 0.8333, 0.5, 0.1673], ["Ga", 0.0, 0.8333, 0.1673], ["Ga", 1.0, 0.3333, 0.1673], ["N", 0.0, 0.5, 0.181], ["N", 0.1667, 0.8333, 0.181], ["N", 0.0, 0.0, 0.181], ["N", 0.1667, 0.3333, 0.181], ["N", 0.3333, 0.6667, 0.181], ["N", 0.3333, 0.1667, 0.181], ["N", 0.5, 0.5, 0.181], ["N", 0.6667, 0.8333, 0.181], ["N", 0.5, 0.0, 0.181], ["N", 0.6667, 0.3333, 0.181], ["N", 0.8333, 0.6667, 0.181], ["N", 0.8333, 0.1667, 0.181], ["Ga", 0.0, 0.5, 0.223], ["Ga", 0.1667, 0.8333, 0.223], ["Ga", 0.0, 0.0, 0.223], ["Ga", 0.1667, 0.3333, 0.223], ["Ga", 0.3333, 0.6667, 0.223], ["Ga", 0.3333, 0.1667, 0.223], ["Ga", 0.5, 0.5, 0.223], ["Ga", 0.6667, 0.8333, 0.223], ["Ga", 0.5, 0.0, 0.223], ["Ga", 0.6667, 0.3333, 0.223], ["Ga", 0.8333, 0.6667, 0.223], ["Ga", 0.8333, 0.1667, 0.223], ["N", 0.1667, 0.6667, 0.2367], ["N", 0.3333, 1.0, 0.2367], ["N", 0.1667, 0.1667, 0.2367], ["N", 0.3333, 0.5, 0.2367], ["N", 0.5, 0.8333, 0.2367], ["N", 0.5, 0.3333, 0.2367], ["N", 0.6667, 0.6667, 0.2367], ["N", 0.8333, 1.0, 0.2367], ["N", 0.6667, 0.1667, 0.2367], ["N", 0.8333, 0.5, 0.2367], ["N", 0.0, 0.8333, 0.2367], ["N", 1.0, 0.3333, 0.2367], ["H", 0.3333, 1.0, 0.2586], ["H", 0.1667, 0.1667, 0.2586], ["H", 0.3333, 0.5, 0.2586], ["H", 0.5, 0.8333, 0.2586], ["H", 0.6667, 0.6667, 0.2586], ["H", 0.6667, 0.1667, 0.2586], ["H", 0.8333, 0.5, 0.2586], ["H", 0.0, 0.8333, 0.2586], ["H", 1.0, 0.3333, 0.2586], ["O", 0.184, 0.8587, 0.6429], ["Zr", 0.1573, 0.997, 0.669], ["O", 0.6934, 0.2756, 0.9024], ["O", 0.5015, 0.952, 0.8614], ["O", 0.374, 0.3641, 0.7271], ["O", 0.0961, 0.4362, 0.8636], ["O", 0.9837, 0.9136, 0.8491], ["O", 0.0831, 0.8447, 0.6981], ["O", 0.5013, 0.2016, 0.7589], ["O", 0.042, 0.0766, 0.9056], ["O", 0.6468, 0.8213, 0.82], ["O", 0.8024, 0.8577, 0.9139], ["O", 0.4758, 0.9579, 0.7919], ["Zr", 0.4987, 0.1875, 0.9344], ["O", 0.3805, 0.251, 0.8103], ["Zr", 0.1208, 0.5749, 0.8344], ["O", 0.9646, 0.2006, 0.7395], ["O", 0.9999, 0.9959, 0.6408], ["Zr", 0.3896, 0.2984, 0.7666], ["O", 0.9104, 0.8617, 0.7923], ["O", 0.6569, 0.9864, 0.9145], ["Zr", 0.6761, 0.67, 0.9351], ["O", 0.1108, 0.8352, 0.9053], ["O", 0.4836, 0.0019, 0.6422], ["Zr", 0.4977, 0.1606, 0.6652], ["Zr", 0.3, 0.7773, 0.7785], ["Zr", 0.3478, 0.5423, 0.7398], ["O", 0.499, 0.5796, 0.908], ["O", 0.0537, 0.0903, 0.6908], ["O", 0.861, 0.0965, 0.8577], ["O", 0.8343, 0.328, 0.7638], ["Zr", 0.1187, 0.6796, 0.9312], ["Mg", 0.5047, 0.2302, 0.8404], ["O", 0.4375, 0.9234, 0.7004], ["Mg", 0.6881, 0.0912, 0.8787], ["O", 0.2446, 0.8787, 0.7481], ["O", 0.7548, 0.6268, 0.8229], ["Zr", 0.0041, 0.2633, 0.7819], ["O", 0.9168, 0.5469, 0.8452], ["Zr", 0.5476, 0.6975, 0.6633], ["O", 0.8299, 0.1756, 0.9626], ["Zr", 0.9602, 0.8644, 0.8919], ["O", 0.6595, 0.0728, 0.7403], ["Zr", 0.2026, 0.1983, 0.936], ["O", 0.1891, 0.1062, 0.751], ["O", 0.043, 0.4352, 0.8016], ["Zr", 0.2054, 0.1091, 0.8288], ["Zr", 0.783, 0.4774, 0.8778], ["O", 0.1856, 0.6057, 0.7501], ["Zr", 0.565, 0.8834, 0.7215], ["O", 0.0533, 0.1465, 0.8095], ["Zr", 0.4093, 0.4166, 0.8803], ["O", 0.3937, 0.7048, 0.6425], ["O", 0.6525, 0.2239, 0.8217], ["Zr", 0.8253, 0.2651, 0.7211], ["O", 0.2267, 0.3636, 0.9083], ["O", 0.7153, 0.9116, 0.6928], ["O", 0.3344, 0.1569, 0.9619], ["O", 0.2196, 0.253, 0.8591], ["Mg", 0.8015, 0.298, 0.6571], ["O", 0.7992, 0.6502, 0.8944], ["O", 0.9686, 0.693, 0.7491], ["O", 0.8026, 0.0974, 0.7946], ["Zr", 0.1002, 0.4523, 0.6729], ["Zr", 0.5784, 0.6157, 0.8134], ["O", 0.9258, 0.2462, 0.6843], ["Mg", 0.9784, 0.5277, 0.77], ["O", 0.3304, 0.1563, 0.6418], ["O", 0.7085, 0.8501, 0.6402], ["O", 0.664, 0.8408, 0.9588], ["O", 0.6455, 0.3106, 0.6395], ["O", 0.1658, 0.943, 0.8025], ["Zr", 0.0731, 0.8983, 0.7637], ["O", 0.5023, 0.0205, 0.9629], ["O", 0.6761, 0.3226, 0.959], ["Zr", 0.8696, 0.0418, 0.6655], ["O", 0.3264, 0.074, 0.8568], ["Zr", 0.8491, 0.0387, 0.9343], ["O", 0.2982, 0.7462, 0.9077], ["O", 0.0769, 0.6825, 0.7973], ["O", 0.9404, 0.5153, 0.9088], ["O", 0.8101, 0.1407, 0.6376], ["Zr", 0.0954, 0.6879, 0.7169], ["Mg", 0.3976, 0.0485, 0.7288], ["Zr", 0.9687, 0.7447, 0.8232], ["O", 0.1656, 0.8104, 0.9617], ["O", 0.4879, 0.5156, 0.775], ["O", 0.1955, 0.6572, 0.6833], ["Mg", 0.5, 0.8658, 0.8261], ["O", 0.9664, 0.4664, 0.6428], ["Mg", 0.346, 0.5149, 0.94], ["O", 0.452, 0.7522, 0.7558], ["Zr", 0.8507, 0.3419, 0.9355], ["O", 0.3916, 0.2602, 0.9123], ["O", 0.8184, 0.6629, 0.9591], ["Zr", 0.1501, 0.2316, 0.7222], ["Zr", 0.4756, 0.8731, 0.9348], ["O", 0.3441, 0.6798, 0.9585], ["O", 0.3195, 0.6943, 0.8168], ["O", 0.3372, 0.1045, 0.6942], ["Zr", 0.8513, 0.9838, 0.8204], ["O", 0.1705, 0.3793, 0.6424], ["O", 0.9157, 0.2266, 0.9114], ["Zr", 0.312, 0.9029, 0.8762], ["O", 0.2001, 0.4267, 0.7083], ["O", 0.5142, 0.532, 0.9613], ["Mg", 0.3307, 0.8254, 0.6628], ["O", 0.4228, 0.0125, 0.9127], ["O", 0.9556, 0.4749, 0.7105], ["Zr", 0.0524, 0.2527, 0.8774], ["O", 0.0123, 0.4995, 0.96], ["O", 0.4479, 0.5316, 0.8444], ["O", 0.2085, 0.3427, 0.9625], ["O", 0.152, 0.7688, 0.8505], ["O", 0.0123, 0.0486, 0.9604], ["O", 0.2082, 0.3522, 0.7653], ["O", 0.482, 0.6647, 0.7056], ["Zr", 0.6429, 0.1559, 0.7833], ["O", 0.5343, 0.5404, 0.6426], ["O", 0.6716, 0.2306, 0.6917], ["O", 0.5748, 0.3887, 0.8669]]}, "structure_after_r2scan": {"lattice_angstrom": [[9.567, 5.524, 0.0], [-9.567, 5.524, 0.0], [0.0, 0.0, 46.585]], "sites_fractional": [["Ga", 0.9947, 0.4924, 0.6044], ["Ga", 0.169, 0.8343, 0.6034], ["Ga", 0.9986, 0.0001, 0.601], ["Ga", 0.1649, 0.3363, 0.6043], ["Ga", 0.3391, 0.6677, 0.6034], ["Ga", 0.3282, 0.1642, 0.6023], ["Ga", 0.4995, 0.4991, 0.6038], ["Ga", 0.671, 0.8368, 0.6012], ["Ga", 0.4984, 0.0006, 0.6032], ["Ga", 0.6589, 0.3301, 0.6009], ["Ga", 0.8323, 0.6666, 0.5952], ["Ga", 0.8295, 0.1623, 0.5992], ["N", 0.1657, 0.6627, 0.591], ["N", 0.332, 0.9992, 0.588], ["N", 0.1643, 0.1692, 0.5889], ["N", 0.3346, 0.5007, 0.5893], ["N", 0.5026, 0.8362, 0.5887], ["N", 0.4943, 0.3333, 0.5884], ["N", 0.6651, 0.6657, 0.5878], ["N", 0.8346, 0.9982, 0.5865], ["N", 0.6625, 0.1654, 0.5875], ["N", 0.831, 0.4981, 0.5887], ["N", 0.0017, 0.8328, 0.5883], ["N", 0.9978, 0.3315, 0.5881], ["Ga", 0.1668, 0.6659, 0.5479], ["Ga", 0.3338, 0.0003, 0.5468], ["Ga", 0.167, 0.1683, 0.5471], ["Ga", 0.3332, 0.4999, 0.5474], ["Ga", 0.5, 0.8343, 0.5469], ["Ga", 0.4985, 0.3334, 0.5468], ["Ga", 0.6645, 0.6662, 0.5458], ["Ga", 0.8335, 0.9997, 0.5456], ["Ga", 0.6652, 0.1655, 0.5462], ["Ga", 0.8335, 0.498, 0.5461], ["Ga", 0.0023, 0.835, 0.5459], ["Ga", 0.0007, 0.3334, 0.5467], ["N", 0.0, 0.5, 0.5328], ["N", 0.1667, 0.8333, 0.5328], ["N", 0.0, 0.0, 0.5328], ["N", 0.1667, 0.3333, 0.5328], ["N", 0.3333, 0.6667, 0.5328], ["N", 0.3333, 0.1667, 0.5328], ["N", 0.5, 0.5, 0.5328], ["N", 0.6667, 0.8333, 0.5328], ["N", 0.5, 0.0, 0.5328], ["N", 0.6667, 0.3333, 0.5328], ["N", 0.8333, 0.6667, 0.5328], ["N", 0.8333, 0.1667, 0.5328], ["Ga", 0.0, 0.5, 0.4908], ["Ga", 0.1667, 0.8333, 0.4908], ["Ga", 0.0, 0.0, 0.4908], ["Ga", 0.1667, 0.3333, 0.4908], ["Ga", 0.3333, 0.6667, 0.4908], ["Ga", 0.3333, 0.1667, 0.4908], ["Ga", 0.5, 0.5, 0.4908], ["Ga", 0.6667, 0.8333, 0.4908], ["Ga", 0.5, 0.0, 0.4908], ["Ga", 0.6667, 0.3333, 0.4908], ["Ga", 0.8333, 0.6667, 0.4908], ["Ga", 0.8333, 0.1667, 0.4908], ["N", 0.1667, 0.6667, 0.477], ["N", 0.3333, 1.0, 0.477], ["N", 0.1667, 0.1667, 0.477], ["N", 0.3333, 0.5, 0.477], ["N", 0.5, 0.8333, 0.477], ["N", 0.5, 0.3333, 0.477], ["N", 0.6667, 0.6667, 0.477], ["N", 0.8333, 1.0, 0.477], ["N", 0.6667, 0.1667, 0.477], ["N", 0.8333, 0.5, 0.477], ["N", 0.0, 0.8333, 0.477], ["N", 1.0, 0.3333, 0.477], ["Ga", 0.1667, 0.6667, 0.435], ["Ga", 0.3333, 1.0, 0.435], ["Ga", 0.1667, 0.1667, 0.435], ["Ga", 0.3333, 0.5, 0.435], ["Ga", 0.5, 0.8333, 0.435], ["Ga", 0.5, 0.3333, 0.435], ["Ga", 0.6667, 0.6667, 0.435], ["Ga", 0.8333, 1.0, 0.435], ["Ga", 0.6667, 0.1667, 0.435], ["Ga", 0.8333, 0.5, 0.435], ["Ga", 0.0, 0.8333, 0.435], ["Ga", 1.0, 0.3333, 0.435], ["N", 0.0, 0.5, 0.4213], ["N", 0.1667, 0.8333, 0.4213], ["N", 0.0, 0.0, 0.4213], ["N", 0.1667, 0.3333, 0.4213], ["N", 0.3333, 0.6667, 0.4213], ["N", 0.3333, 0.1667, 0.4213], ["N", 0.5, 0.5, 0.4213], ["N", 0.6667, 0.8333, 0.4213], ["N", 0.5, 0.0, 0.4213], ["N", 0.6667, 0.3333, 0.4213], ["N", 0.8333, 0.6667, 0.4213], ["N", 0.8333, 0.1667, 0.4213], ["Ga", 0.0, 0.5, 0.3793], ["Ga", 0.1667, 0.8333, 0.3793], ["Ga", 0.0, 0.0, 0.3793], ["Ga", 0.1667, 0.3333, 0.3793], ["Ga", 0.3333, 0.6667, 0.3793], ["Ga", 0.3333, 0.1667, 0.3793], ["Ga", 0.5, 0.5, 0.3793], ["Ga", 0.6667, 0.8333, 0.3793], ["Ga", 0.5, 0.0, 0.3793], ["Ga", 0.6667, 0.3333, 0.3793], ["Ga", 0.8333, 0.6667, 0.3793], ["Ga", 0.8333, 0.1667, 0.3793], ["N", 0.1667, 0.6667, 0.3655], ["N", 0.3333, 1.0, 0.3655], ["N", 0.1667, 0.1667, 0.3655], ["N", 0.3333, 0.5, 0.3655], ["N", 0.5, 0.8333, 0.3655], ["N", 0.5, 0.3333, 0.3655], ["N", 0.6667, 0.6667, 0.3655], ["N", 0.8333, 1.0, 0.3655], ["N", 0.6667, 0.1667, 0.3655], ["N", 0.8333, 0.5, 0.3655], ["N", 0.0, 0.8333, 0.3655], ["N", 1.0, 0.3333, 0.3655], ["H", 0.3333, 1.0, 0.3436], ["H", 0.1667, 0.1667, 0.3436], ["H", 0.3333, 0.5, 0.3436], ["H", 0.5, 0.8333, 0.3436], ["H", 0.6667, 0.6667, 0.3436], ["H", 0.6667, 0.1667, 0.3436], ["H", 0.8333, 0.5, 0.3436], ["H", 0.0, 0.8333, 0.3436], ["H", 1.0, 0.3333, 0.3436], ["Ga", 0.0011, 0.4995, 0.9993], ["Ga", 0.17, 0.8322, 0.9996], ["Ga", 0.9992, 0.0037, 0.9998], ["Ga", 0.1704, 0.3343, 0.0016], ["Ga", 0.3363, 0.6674, 0.9998], ["Ga", 0.3299, 0.1636, 0.0019], ["Ga", 0.5027, 0.5016, 0.0005], ["Ga", 0.6685, 0.8316, 0.0009], ["Ga", 0.5006, 0.0054, 0.0022], ["Ga", 0.6663, 0.3332, 1.0], ["Ga", 0.8353, 0.667, 0.9966], ["Ga", 0.8326, 0.1675, 0.0021], ["N", 0.1677, 0.6639, 0.0137], ["N", 0.3307, 0.9982, 0.0151], ["N", 0.1654, 0.166, 0.015], ["N", 0.3369, 0.5028, 0.0144], ["N", 0.5024, 0.8363, 0.0135], ["N", 0.4997, 0.3325, 0.0135], ["N", 0.6718, 0.6667, 0.0139], ["N", 0.8327, 0.0004, 0.0145], ["N", 0.6675, 0.1697, 0.0151], ["N", 0.834, 0.5013, 0.0126], ["N", 0.0012, 0.8345, 0.0116], ["N", 0.0022, 0.3345, 0.0137], ["Ga", 0.1668, 0.666, 0.0554], ["Ga", 0.3323, 0.9993, 0.0563], ["Ga", 0.1661, 0.1663, 0.0562], ["Ga", 0.3341, 0.5008, 0.0559], ["Ga", 0.5003, 0.8335, 0.0556], ["Ga", 0.5003, 0.3335, 0.0556], ["Ga", 0.6682, 0.6666, 0.0555], ["Ga", 0.8334, 0.9999, 0.056], ["Ga", 0.6667, 0.1674, 0.0564], ["Ga", 0.8335, 0.5008, 0.0549], ["Ga", 0.9997, 0.8331, 0.0545], ["Ga", 0.0006, 0.3342, 0.0557], ["N", 0.0, 0.5, 0.0695], ["N", 0.1667, 0.8333, 0.0695], ["N", 0.0, 0.0, 0.0695], ["N", 0.1667, 0.3333, 0.0695], ["N", 0.3333, 0.6667, 0.0695], ["N", 0.3333, 0.1667, 0.0695], ["N", 0.5, 0.5, 0.0695], ["N", 0.6667, 0.8333, 0.0695], ["N", 0.5, 0.0, 0.0695], ["N", 0.6667, 0.3333, 0.0695], ["N", 0.8333, 0.6667, 0.0695], ["N", 0.8333, 0.1667, 0.0695], ["Ga", 0.0, 0.5, 0.1115], ["Ga", 0.1667, 0.8333, 0.1115], ["Ga", 0.0, 0.0, 0.1115], ["Ga", 0.1667, 0.3333, 0.1115], ["Ga", 0.3333, 0.6667, 0.1115], ["Ga", 0.3333, 0.1667, 0.1115], ["Ga", 0.5, 0.5, 0.1115], ["Ga", 0.6667, 0.8333, 0.1115], ["Ga", 0.5, 0.0, 0.1115], ["Ga", 0.6667, 0.3333, 0.1115], ["Ga", 0.8333, 0.6667, 0.1115], ["Ga", 0.8333, 0.1667, 0.1115], ["N", 0.1667, 0.6667, 0.1252], ["N", 0.3333, 1.0, 0.1252], ["N", 0.1667, 0.1667, 0.1252], ["N", 0.3333, 0.5, 0.1252], ["N", 0.5, 0.8333, 0.1252], ["N", 0.5, 0.3333, 0.1252], ["N", 0.6667, 0.6667, 0.1252], ["N", 0.8333, 1.0, 0.1252], ["N", 0.6667, 0.1667, 0.1252], ["N", 0.8333, 0.5, 0.1252], ["N", 0.0, 0.8333, 0.1252], ["N", 1.0, 0.3333, 0.1252], ["Ga", 0.1667, 0.6667, 0.1673], ["Ga", 0.3333, 1.0, 0.1673], ["Ga", 0.1667, 0.1667, 0.1673], ["Ga", 0.3333, 0.5, 0.1673], ["Ga", 0.5, 0.8333, 0.1673], ["Ga", 0.5, 0.3333, 0.1673], ["Ga", 0.6667, 0.6667, 0.1673], ["Ga", 0.8333, 1.0, 0.1673], ["Ga", 0.6667, 0.1667, 0.1673], ["Ga", 0.8333, 0.5, 0.1673], ["Ga", 0.0, 0.8333, 0.1673], ["Ga", 1.0, 0.3333, 0.1673], ["N", 0.0, 0.5, 0.181], ["N", 0.1667, 0.8333, 0.181], ["N", 0.0, 0.0, 0.181], ["N", 0.1667, 0.3333, 0.181], ["N", 0.3333, 0.6667, 0.181], ["N", 0.3333, 0.1667, 0.181], ["N", 0.5, 0.5, 0.181], ["N", 0.6667, 0.8333, 0.181], ["N", 0.5, 0.0, 0.181], ["N", 0.6667, 0.3333, 0.181], ["N", 0.8333, 0.6667, 0.181], ["N", 0.8333, 0.1667, 0.181], ["Ga", 0.0, 0.5, 0.223], ["Ga", 0.1667, 0.8333, 0.223], ["Ga", 0.0, 0.0, 0.223], ["Ga", 0.1667, 0.3333, 0.223], ["Ga", 0.3333, 0.6667, 0.223], ["Ga", 0.3333, 0.1667, 0.223], ["Ga", 0.5, 0.5, 0.223], ["Ga", 0.6667, 0.8333, 0.223], ["Ga", 0.5, 0.0, 0.223], ["Ga", 0.6667, 0.3333, 0.223], ["Ga", 0.8333, 0.6667, 0.223], ["Ga", 0.8333, 0.1667, 0.223], ["N", 0.1667, 0.6667, 0.2367], ["N", 0.3333, 1.0, 0.2367], ["N", 0.1667, 0.1667, 0.2367], ["N", 0.3333, 0.5, 0.2367], ["N", 0.5, 0.8333, 0.2367], ["N", 0.5, 0.3333, 0.2367], ["N", 0.6667, 0.6667, 0.2367], ["N", 0.8333, 1.0, 0.2367], ["N", 0.6667, 0.1667, 0.2367], ["N", 0.8333, 0.5, 0.2367], ["N", 0.0, 0.8333, 0.2367], ["N", 1.0, 0.3333, 0.2367], ["H", 0.3333, 1.0, 0.2586], ["H", 0.1667, 0.1667, 0.2586], ["H", 0.3333, 0.5, 0.2586], ["H", 0.5, 0.8333, 0.2586], ["H", 0.6667, 0.6667, 0.2586], ["H", 0.6667, 0.1667, 0.2586], ["H", 0.8333, 0.5, 0.2586], ["H", 0.0, 0.8333, 0.2586], ["H", 1.0, 0.3333, 0.2586], ["O", 0.1721, 0.8476, 0.6424], ["Zr", 0.1397, 0.981, 0.6687], ["O", 0.6545, 0.2706, 0.9051], ["O", 0.4632, 0.9169, 0.8639], ["O", 0.3461, 0.3382, 0.7272], ["O", 0.058, 0.4086, 0.8632], ["O", 0.9563, 0.897, 0.847], ["O", 0.0674, 0.8239, 0.6965], ["O", 0.4707, 0.1733, 0.7584], ["O", 0.0055, 0.0612, 0.907], ["O", 0.6114, 0.7967, 0.8194], ["O", 0.7591, 0.843, 0.9101], ["O", 0.447, 0.932, 0.792], ["Zr", 0.4756, 0.1793, 0.9341], ["O", 0.3483, 0.2309, 0.8102], ["Zr", 0.0832, 0.5483, 0.8345], ["O", 0.9355, 0.1738, 0.7396], ["O", 0.9874, 0.9867, 0.6403], ["Zr", 0.3615, 0.2717, 0.7664], ["O", 0.876, 0.8306, 0.791], ["O", 0.6035, 0.9493, 0.9205], ["Zr", 0.667, 0.6591, 0.9346], ["O", 0.0733, 0.8357, 0.9055], ["O", 0.4704, 0.9955, 0.6429], ["Zr", 0.4815, 0.1555, 0.6647], ["Zr", 0.2721, 0.751, 0.7784], ["Zr", 0.3236, 0.5172, 0.7398], ["O", 0.4805, 0.5567, 0.9084], ["O", 0.0263, 0.0612, 0.6916], ["O", 0.8264, 0.0546, 0.8577], ["O", 0.8078, 0.3055, 0.763], ["Zr", 0.0546, 0.6724, 0.9311], ["Mg", 0.4732, 0.21, 0.8397], ["O", 0.4081, 0.8915, 0.7022], ["Mg", 0.6556, 0.0335, 0.8817], ["O", 0.2159, 0.8526, 0.7483], ["O", 0.7221, 0.6109, 0.8262], ["Zr", 0.9748, 0.2411, 0.7816], ["O", 0.8819, 0.5218, 0.8445], ["Zr", 0.5345, 0.6847, 0.664], ["O", 0.8185, 0.1689, 0.9627], ["Zr", 0.9237, 0.8593, 0.8896], ["O", 0.6356, 0.0503, 0.7396], ["Zr", 0.1772, 0.1869, 0.9364], ["O", 0.1618, 0.0797, 0.7506], ["O", 0.0142, 0.4144, 0.8012], ["Zr", 0.1722, 0.0879, 0.8283], ["Zr", 0.7468, 0.4601, 0.8772], ["O", 0.1588, 0.5817, 0.7498], ["Zr", 0.5407, 0.858, 0.7225], ["O", 0.0198, 0.12, 0.8082], ["Zr", 0.3754, 0.3968, 0.8805], ["O", 0.3861, 0.699, 0.6426], ["O", 0.6191, 0.2061, 0.8198], ["Zr", 0.8015, 0.243, 0.7207], ["O", 0.1916, 0.3445, 0.9081], ["O", 0.6881, 0.8875, 0.6923], ["O", 0.3143, 0.1534, 0.9624], ["O", 0.1808, 0.2253, 0.8594], ["Mg", 0.7838, 0.2799, 0.6571], ["O", 0.7762, 0.6376, 0.8948], ["O", 0.9412, 0.669, 0.7469], ["O", 0.7723, 0.0751, 0.7944], ["Zr", 0.0819, 0.4324, 0.6729], ["Zr", 0.5443, 0.5908, 0.8138], ["O", 0.9048, 0.2244, 0.6842], ["Mg", 0.9492, 0.5058, 0.769], ["O", 0.3143, 0.1481, 0.6414], ["O", 0.6979, 0.8357, 0.6402], ["O", 0.6934, 0.8302, 0.9616], ["O", 0.6342, 0.3033, 0.6394], ["O", 0.1336, 0.9206, 0.8026], ["Zr", 0.0432, 0.8702, 0.7637], ["O", 0.4799, 0.0215, 0.9634], ["O", 0.6584, 0.3141, 0.9599], ["Zr", 0.8484, 0.0205, 0.6656], ["O", 0.2957, 0.0514, 0.8557], ["Zr", 0.8154, 0.0137, 0.9363], ["O", 0.2357, 0.7213, 0.9097], ["O", 0.0428, 0.6613, 0.7964], ["O", 0.9069, 0.4938, 0.9074], ["O", 0.7943, 0.1239, 0.6373], ["Zr", 0.0744, 0.6662, 0.7162], ["Mg", 0.3668, 0.0204, 0.7283], ["Zr", 0.9384, 0.7218, 0.8233], ["O", 0.1821, 0.8034, 0.961], ["O", 0.4582, 0.489, 0.7751], ["O", 0.1754, 0.6364, 0.6824], ["Mg", 0.4643, 0.8397, 0.8272], ["O", 0.9504, 0.4473, 0.6423], ["Mg", 0.3394, 0.5066, 0.9406], ["O", 0.4257, 0.7257, 0.7564], ["Zr", 0.8217, 0.3254, 0.9349], ["O", 0.3606, 0.2459, 0.9123], ["O", 0.8361, 0.6634, 0.9558], ["Zr", 0.1213, 0.2062, 0.7227], ["Zr", 0.4093, 0.8549, 0.9368], ["O", 0.36, 0.6771, 0.9601], ["O", 0.2828, 0.6721, 0.8175], ["O", 0.3189, 0.0851, 0.6936], ["Zr", 0.8176, 0.9544, 0.8188], ["O", 0.1611, 0.3684, 0.6425], ["O", 0.8537, 0.1884, 0.9084], ["Zr", 0.2737, 0.8823, 0.8765], ["O", 0.1739, 0.4018, 0.7085], ["O", 0.5151, 0.5218, 0.9615], ["Mg", 0.314, 0.8112, 0.6634], ["O", 0.3772, 0.9993, 0.9128], ["O", 0.9336, 0.4535, 0.7094], ["Zr", 0.0151, 0.2271, 0.8779], ["O", 0.9845, 0.4912, 0.9593], ["O", 0.4111, 0.5117, 0.8445], ["O", 0.2002, 0.3402, 0.9628], ["O", 0.113, 0.7453, 0.8511], ["O", 0.9951, 0.0417, 0.961], ["O", 0.1785, 0.3261, 0.7651], ["O", 0.4588, 0.6409, 0.7059], ["Zr", 0.6128, 0.1299, 0.7827], ["O", 0.5254, 0.5313, 0.6426], ["O", 0.6507, 0.2134, 0.6915], ["O", 0.5402, 0.3698, 0.8659]]}, "definitions": "The barrier for holes is the channel's valence edge less the insulator's, and that for electrons is the insulator's conduction edge less the channel's. By our own rule, the glass's valence edge passes over one filled level for every 20 anions, which in oxides usually puts it 0.2 to 0.7 eV under the highest, and with nitrogen can put it further. Its conduction edge passes over up to as many empty levels that are spread over fewer than ten atoms.", "run_times": ["r²SCAN and HSE06 on the channel's crystal (4 atoms): 11 s on 16 vCPUs (Intel Xeon).", "melt, quench and vibrations of the glass with PET-MAD, 6 runs (98 atoms): 1,348 to 2,539 s each on 4 vCPUs (AMD EPYC).", "r²SCAN relaxation of the glass in the DFT code, 6 runs (98 atoms): 128 to 372 s each on 16 vCPUs (AMD EPYC, Intel Xeon).", "levels of the glass in the DFT code, once with HSE06 and twice with dielectric-dependent PBE0, 6 runs (98 atoms): 221 to 658 s each on 16 vCPUs (AMD EPYC, Intel Xeon).", "melt and quench of the insulator on the channel with PET-MAD, 10 runs (289 atoms): 617 to 16,300 s each on 16 vCPUs (AMD EPYC, Intel Xeon).", "r²SCAN relaxation of the stack in the DFT code, 10 runs (379 atoms): 373 to 605 s each on 16 vCPUs (AMD EPYC, Intel Xeon)."]}